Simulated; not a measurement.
{"material": "amorphous Al₂O₃", "defect": "Ba in place of Al", "method": "These results are calculated by density functional theory, in the hybrid HSE06 unless a key names another functional. The film is modelled by 6 periodic cells, with no surface, which were chosen from 8 for a low energy and a wide gap. First the learned potential PET-MAD-S 1.6 quenched them from the melt at about 60 K/ps, with springs to keep hot anions from pairing. r²SCAN then aged each by keeping whichever of over 100 local disturbances lowered it, and r²SCAN+rVV10 relaxed it to zero stress. Plain r²SCAN then relaxed its atoms once more. Each site is a random Al atom of a cell. The film only relaxes about the defect, and isn't melted or annealed with it, so an impurity that was there during growth may be bonded otherwise. Our plane-wave PAW DFT code relaxed each charge at fixed volume and spin, first in r²SCAN (500 eV) from distorted starts and from the neighbouring charges' structures, and then in HSE06 (450 eV) from the best of those, at the k-point (¼, ¼, ¼), with Γ too for the band edges. Spin–orbit coupling and zero-point motion are left out. Charged cells have Kumagai and Oba's correction, and vertical levels that of Gake et al., both in our own code, with the film's dielectric constants from perturbation theory in r²SCAN, at Γ in one to three of its cells.", "known_error": "In our tests, mostly on vacancies, H and main-group guests in oxides and nitrides, a site's thermodynamic level in HSE06 moved by 0.05 eV in VASP at the same structures (root mean square), by 0.2 in a cell four times as large, and by 0.2 with 60% more starts, which moved a mean of six sites by 0.1. Most hardly moved, and a few by 1 eV or more. Those starts moved HSE06's vertical levels by 0.4 eV, and formation energies in both HSE06 and r²SCAN by 0.2, apart from two sites in Si₃N₄. Where we compared them, HSE06's gaps of such cells lay from about 1.5 eV under measured ones (SiO₂ and AlN) to about 1 over (Nb₂O₅), so whether a level near an edge is in a real film's gap isn't settled.", "check_against_measurements": "In HSE06, eleven vertical levels in amorphous oxides were 0.9 eV from measured absorption, photoemission and detrapping energies (root mean square), which misses our bar of 0.6, though an absorption also has the attraction that these leave out. The error in a change was 1.2 eV, against 2.1 for predicting none. HSE06's thermodynamic levels in two silicate glasses failed against redox potentials in melts: under 80% of pairs were in order, and changes were worse than predicting none. A melt compensates each charge and these cells don't, and the errors follow the defect's charge, by about 1 eV for each unit.", "definitions": "A level is the Fermi level at which two relaxed charges are equal in energy, whatever barrier lies between them. A vertical level keeps the atoms of its first charge, and has no attraction between electron and hole. Each method's edges are its own highest filled and lowest empty levels of the same cell with nothing added. They can be tail states, and they and the film's own traps can lie on the miscoordinated atoms that a fast quench leaves. U is the level at which a charge gains an electron less that at which it loses one. It is given only at sites where every carrier is on or beside the defect, and the spin on the Ba changes in both steps with no bond between anions made or broken, so its mean needn't be the difference of the mean levels. A carrier counts as spread if under about half of it lies in a sphere of 15 atoms' volume. So small a cell can't hold a shallow, hydrogen-like state. A state with no unpaired electron is spin-restricted. Each method has its own state of each charge, which is the lowest that it found, except that one with a spread carrier has to be 0.7 eV lower to count, and one with a carrier trapped elsewhere 0.5 eV. Charges that weren't tried can be lower, as the film itself can trap further carriers. A bond is any contact within 0.45 Å of the covalent radii's sum that no third atom bridges at over 80°. Formation energies have the Fermi level at the method's own valence edge, and exchange atoms with bcc Ba and fcc Al. They leave out what the glass itself gained, where undoing the defect shows a gain. If the Ba held all the change, its formal valence would be the charge plus 3.", "charges_tried": ["0", "−1"], "sites": 6, "levels": [{"charges": "0/−1", "above_valence_edge_in_hse06_ev": {"mean": 1.23, "standard_deviation": 0.14, "sites": 6}, "below_conduction_edge_in_hse06_ev": {"mean": 4.24, "standard_deviation": 0.16, "sites": 6}, "above_valence_edge_by_site_in_hse06_ev": [1.23, 1.31, 1.43, 1.03, 1.17, 1.19], "above_valence_edge_where_all_carriers_are_on_or_beside_the_defect_in_hse06_ev": {"mean": 1.13, "standard_deviation": 0.09, "sites": 3}, "above_valence_edge_in_r2scan_ev": {"mean": 0.39, "standard_deviation": 0.2, "sites": 6}, "notes_on_hse06": ["At 3 of the 6 sites a carrier lies mainly on the film's atoms beyond the defect's first neighbours at charge 0, in a trap that the film has anyway or that the defect made.", "At 3 of the 6 sites the spin changes on the atoms beside the Ba, and hardly on the Ba itself."]}], "vertical_levels": [{"from_charge": "0", "to_charge": "−1", "above_valence_edge_in_hse06_ev": {"mean": 2.82, "standard_deviation": 0.09, "sites": 3}, "below_conduction_edge_in_hse06_ev": {"mean": 2.53, "standard_deviation": 0.12, "sites": 3}, "above_valence_edge_by_site_in_hse06_ev": [null, null, null, 2.84, 2.72, 2.89], "notes_on_hse06": ["At 3 of the 6 sites there is no value, as a carrier lay away from the defect, the orbital nearest the gap wasn't the defect's, the changed state wasn't found on it, or a calculation failed. The mean leaves such sites out."]}, {"from_charge": "−1", "to_charge": "0", "above_valence_edge_in_hse06_ev": {"mean": -0.1, "standard_deviation": 0.1, "sites": 2}, "below_conduction_edge_in_hse06_ev": {"mean": 5.39, "standard_deviation": 0.08, "sites": 2}, "above_valence_edge_by_site_in_hse06_ev": [null, null, null, null, -0.02, -0.17], "notes_on_hse06": ["At 4 of the 6 sites there is no value, as a carrier lay away from the defect, the orbital nearest the gap wasn't the defect's, the changed state wasn't found on it, or a calculation failed. The mean leaves such sites out.", "At 2 of the 6 sites it lies within the valence band."]}], "states_in_hse06": [{"charge": "0", "sites_by_where_its_carriers_lie": {"some trapped elsewhere in the film": 3, "on or beside the defect": 3}, "sites_where_it_is_the_lowest_of_the_charges_tried_somewhere_in_the_gap": 6, "sites_by_unpaired_electrons": {"1": 6}, "sites_by_element_with_most_spin": {"O": 6}, "the_guests_spin_and_bonds_are_of": "the 3 of these sites with no carrier elsewhere", "spin_on_the_added_Ba_where_the_state_has_unpaired_electrons": {"mean": 0.0, "standard_deviation": 0.0, "sites": 3}, "bonds_of_the_added_Ba": {"O": {"mean_number": 9.3, "mean_length_angstrom": 2.79}}, "formation_energy_in_r2scan_ev": {"mean": 4.64, "standard_deviation": 0.86, "sites": 6}}, {"charge": "−1", "sites_where_it_is_the_lowest_of_the_charges_tried_somewhere_in_the_gap": 6, "sites_by_unpaired_electrons": {"0": 6}, "bonds_of_the_added_Ba": {"O": {"mean_number": 8.5, "mean_length_angstrom": 2.75}}, "formation_energy_in_r2scan_ev": {"mean": 5.03, "standard_deviation": 0.88, "sites": 6}}], "film": {"cells": 6, "atoms_in_a_cell": {"Al": 44, "O": 66}, "atoms_of_all_its_cells_by_number_of_bonds_in_r2scan": {"Al": {"4": 123, "5": 122, "6": 19}, "O": {"2": 13, "3": 342, "4": 41}}, "density_in_r2scan_rvv10_g_per_cm3": 3.18, "static_dielectric_constant_in_r2scan": 7.95, "electronic_dielectric_constant_in_r2scan": 2.79, "gap_in_hse06_ev": 5.46, "gap_in_r2scan_ev": 4.36, "cells_found_to_trap_one_hole_stably_with_nothing_added_in_hse06": "6 of 6", "level_of_that_hole_above_valence_edge_in_hse06_ev": {"mean": 0.62, "standard_deviation": 0.25, "sites": 6}, "cells_found_to_trap_one_electron_stably_with_nothing_added_in_hse06": "0 of 6"}, "run_times": ["a batch of r²SCAN relaxations in our DFT code, 56 runs (110 atoms): 11 to 477 s each on 16 vCPUs (AMD EPYC).", "a batch of r²SCAN single points in our DFT code, 6 runs (110 atoms): 9 to 12 s each on 16 vCPUs (AMD EPYC).", "a batch of HSE06 relaxations in our DFT code, 25 runs (110 atoms): 52 to 2,008 s each on 16 vCPUs (AMD EPYC, Intel Xeon).", "a batch of HSE06 single points in our DFT code, 9 runs (110 atoms): 19 to 375 s each on 16 vCPUs (AMD EPYC)."]}